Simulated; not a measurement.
{"step": "Mo(NH3)(CO)6* → Mo(NH3)(CO)5* + CO*", "face": "β-Mo₂N(001)", "about": "Part of a network of reactions for the thermal atomic layer deposition of Mo2N on itself. The slab was cut from the crystal at rev-vdW-DF2's lattice (a = 4.244, c = 7.987 Å), and is 10.3 Å thick, with its lowest 67% of atoms held and Mo and N outermost. In rev-vdW-DF2 it had the lowest surface energy of 12 endings with the film's own formula, of 8 low-index faces that aren't polar, each in its smallest cell. In rev-vdW-DF2's tests of this slab with Cl, CO and an adatom, a finer k-mesh than the energies' moved an energy of adsorption by up to 0.03 eV (1.3%), a wider cell (where the site was the same) by 0.01 eV (0.4%), and more held layers by 0.01 eV (0.6%), where the percentages are of those energies' mean size. In rev-vdW-DF2 3.5% of the bulk crystal's phonon modes are imaginary, down to 125i cm⁻¹, so it may distort, though this slab didn't. By that functional's static energies this ending would take up more N wherever the film is stable, so a lone fragment here binds to a face that would probably be partly covered. Vibrations are taken on a rigid slab, so by the reduced mass the stretch of a bond to one of its N, other than H's, can be a quarter or more too low. The film is taken to be this form of the crystal, though it may grow in another, or be amorphous.", "method": "Plane-wave PAW DFT in our DFT code. rev-vdW-DF2 made the structures and vibrations, from starts that learned potentials proposed, and r²SCAN+rVV10, optB88-vdW and RPBE are single points on those structures. optB88-vdW is close kin to rev-vdW-DF2, so their agreement shows little, and RPBE has no dispersion, so it binds large fragments too weakly. A star marks what is adsorbed. Each fragment is alone in its cell on a clean face, where a film that grows is crowded and rough. Energies are electronic, with no zero-point energy unless they say so. The slab is Mo108N54, with its lowest 108 atoms held, in a cell of 1.62 nm² by 30 Å, with a dipole correction. Its k-mesh is 2×2 shifted for structures and 2×2 shifted for energies, which are extrapolated from a Gaussian smearing of 0.2 eV. Each energy had a search for lower electronic states. rev-vdW-DF2's also tested for a magnet, and the other methods have spin only where it found one. Wavenumbers are with the slab held still, so by the reduced mass the stretch of a bond to one of its atoms is too low, by up to about half where that atom is much the lighter. Reactants and products are each at their lowest found, and apart, from runs that aren't among those timed here. Atoms count as bonded within 1.22 times the sum of their covalent radii plus 0.1 Å, and hollows of different stacking aren't told apart.", "search": "The learned potential PET-MAD began 18 scans and 40 guesses with the bonds half made, and refined the lowest, which it also tried at 24 other places. Another learned potential climbed from 32 copies of the lowest tops. DFT tried 2 of the lowest paths, and a lower one may exist. Moves between sites and conformers are taken to be faster than the step. One calculator jumped between all these structures, which is the likely cause of any warning on its trajectory's energy.", "known_errors": ["Against 15 barriers of small molecules on Ru, Rh, Ir and NiAl, derived from measurements (three are those of functionals that match molecular beams, one of them RPBE), the mean absolute error was 0.41 eV (46% of the mean size) in rev-vdW-DF2, 0.50 (55%) in r²SCAN+rVV10, 0.35 (39%) in optB88-vdW and 0.16 (18%) in RPBE. On average rev-vdW-DF2 put the 7 from the gas 0.56 eV (77%) too low, the 5 splittings on the surface 0.29 eV (31%) too low and the 3 recombinations 0.28 eV (22%) too high. In rev-vdW-DF2, 29 differences between them of over 0.2 eV (0.87 on average) were 58% off, and 86% had the right sign. So rev-vdW-DF2 missed our pass mark (0.2 eV and 25%, with differences under 50% off and 85% right in sign). RPBE met it. Trends between faces are barely tested. No measured case had a halogen, a precursor or a large ligand, or was on Mo or a silicide.", "In all 26 whole reactions that were checked against tabulated enthalpies (of metal halides, carbonyls and RuO₄), all four methods put the way from the gaseous precursor to the film too far uphill, by a mean 1.6 to 1.9 eV a molecule (47% to 57% of the mean size). Their spread doesn't show this error, and how it's shared among the steps is unknown.", "A random 162 steps were searched again on PET-MAD alone, about three times as hard and from another seed. In rev-vdW-DF2 its top was over 0.1 eV lower (about 14% of a typical barrier) in 24, and that much higher in 11. Only 10 of the lower ones were converged saddles that lead to the products, and those were at most 0.5 eV lower.", "As a test of the program alone, VASP made r²SCAN+rVV10 single points on the same structures for 1099 steps of smaller fragments without spin. Its barriers differed from our DFT code's by a mean 0.004 eV (0.6% of their mean size), and by at most 0.03."], "outcome": "On the lowest proposed path DFT couldn't converge this step's saddle, so the barrier is only an estimate, which may be too high or too low. The top is no stationary point: DFT relaxed it with its reacting coordinates held where PET-MAD's path was highest, and with springs on any other bond within the adsorbate that was about to part. ", "reaction_energy_eV": {"rev-vdW-DF2": -2.57, "r²SCAN+rVV10": -2.72, "optB88-vdW": -2.57, "RPBE": -2.42, "range": "0.30 eV, 12% of their mean size (0.15 eV without RPBE)", "signs": "agree"}, "in_rev-vdW-DF2": {"apart": {"Mo(NH3)(CO)6*": "Mo to 1 Mo; C to 1 Mo and 1 N; O to 1 Mo; C to 2 Mo (×2); O to 2 Mo (×2)", "Mo(NH3)(CO)5*": "Mo to 1 Mo; C to 2 Mo (×2); O to 2 Mo (×2); O to 1 Mo", "CO*": "C to 4 Mo; O to 1 Mo"}, "at_the_top": {"bonds_to_the_slab_Å": {"Mo1–Mo(s)": [2.99], "C6–N(s)": [1.45], "C6–Mo(s)": [2.56], "O7–Mo(s)": [2.12], "C10–Mo(s)": [2.1, 2.17, 2.68], "O11–Mo(s)": [2.14, 2.34], "C12–Mo(s)": [2.11, 2.15], "O13–Mo(s)": [2.13, 2.31]}, "own_bonds_Å": {"Mo1–C2": 2.0, "C2–O3": 1.16, "Mo1–C4": 1.99, "C4–O5": 1.16, "Mo1–C6": 2.13, "C6–O7": 1.28, "Mo1–C8": 2.01, "C8–O9": 1.16, "Mo1–C10": 2.51, "C10–O11": 1.36, "Mo1–C12": 2.35, "C12–O13": 1.37, "Mo1–N14": 2.33}, "bader_charge_e": -2.13, "bader_charges_e": {"Mo1": 1.49, "C2": 0.84, "O3": -1.1, "C4": 0.88, "O5": -1.1, "C6": 0.76, "O7": -1.13, "C8": 0.84, "O9": -1.1, "C10": -0.18, "O11": -1.11, "C12": -0.23, "O13": -1.1, "N14": -1.03}, "work_function_eV": {"clean": 4.16, "with_it": 4.42}, "d_band_centre_of_the_bonded_atoms_when_clean_eV": -0.31, "largest_move_of_a_slab_atom_Å": 0.2, "wavenumbers_cm-1": "33 40 57 65 73 96 99 117 121 141 156 173 182 240 261 274 334 340 377 387 397 405 409 416 429 434 449 460 469 479 489 502 510 542 553 563 616 642 786 1000 1027 1191 1285 1587 1605 1937 1948 2001 3316 3401 3457", "structure_Å": "Mo1 0.00 0.00 2.72; C2 1.71 -0.08 3.74; O3 2.71 -0.16 4.34; C4 -0.09 1.54 3.97; O5 -0.13 2.43 4.71; C6 -0.05 1.75 1.51; O7 -0.06 3.03 1.67; C8 -1.71 -0.26 3.75; O9 -2.68 -0.43 4.36; C10 -1.79 -0.60 1.06; O11 -2.72 -1.54 1.36; C12 1.59 -0.58 1.08; O13 2.53 -1.55 1.34; N14 0.10 -2.30 3.09; H15 -0.61 -2.79 2.54; H16 1.02 -2.65 2.78; H17 -0.01 -2.56 4.07; Mo(s) -0.10 -0.84 -0.15; Mo(s) -0.10 3.46 -0.40; N(s) -0.12 1.37 0.11; Mo(s) -2.26 -2.90 -0.23; Mo(s) -2.32 1.08 -0.20; Mo(s) -4.27 -0.92 -0.28; Mo(s) 2.10 1.08 -0.19; Mo(s) 4.06 -0.92 -0.28; Mo(s) 2.05 -2.91 -0.23"}}, "notes": ["Whatever has over nine atoms other than H is in a wider cell than the rest. Each energy is taken against its own cell's clean slab."], "run_times": ["a search for a fragment's poses with the learned potential PET-MAD (179 atoms): 3,701 s on 16 vCPUs (AMD EPYC).", "a search for a step's saddles with the learned potential PET-MAD (179 atoms): 4,692 s on 16 vCPUs (AMD EPYC).", "rev-vdW-DF2 search for a saddle and its ends in our DFT code, with the learned potential PET-MAD choosing the steps, 2 runs (179 atoms): 2,002 to 18,780 s each on 16 vCPUs (Intel Xeon).", "rev-vdW-DF2 relaxation of a slab in our DFT code (162 atoms): 446 s on 16 vCPUs (Intel Xeon).", "rev-vdW-DF2 single point on a slab in our DFT code, with a search for lower electronic states, 3 runs (162 to 179 atoms): 199 to 826 s each on 16 vCPUs (AMD EPYC, Intel Xeon).", "r²SCAN+rVV10 single point on a slab in our DFT code, with a search for lower electronic states, 2 runs (162 to 179 atoms): 276 to 519 s each on 16 vCPUs (AMD EPYC, Intel Xeon).", "optB88-vdW single point on a slab in our DFT code, with a search for lower electronic states, 2 runs (162 to 179 atoms): 121 to 330 s each on 16 vCPUs (AMD EPYC, Intel Xeon).", "RPBE single point on a slab in our DFT code, with a search for lower electronic states, 2 runs (162 to 179 atoms): 101 to 286 s each on 16 vCPUs (Intel Xeon).", "searches for saddles and their ends with a learned potential, and not DFT (179 atoms): 62 s on one shared H100.", "rev-vdW-DF2 force constants of an adsorbate by finite differences in our DFT code, 3 runs (179 atoms): 1,757 to 2,574 s each on 16 vCPUs (AMD EPYC, Intel Xeon)."]}